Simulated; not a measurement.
{"material": "AlN with Be on 16.7% of the cation sites and Sn on 16.7% of the cation sites, stress-free", "series": ["AlN with 8 Be on cation sites and 8 X on cation sites, in a cell of 48 formula units, stress-free: the element X changes", "AlN with n Be on cation sites and n Sn on cation sites, in a cell of 48 formula units, stress-free: the number n changes", "AlN with 8 X on cation sites and 8 Sn on cation sites, in a cell of 48 formula units, stress-free: the element X changes"], "method": "Plane-wave PAW DFT in our DFT code, with static nuclei, in a neutral periodic cell of 48 formula units, Al32Be8Sn8N48. Structures were searched with the learned potential PET-MAD, which also proposed the steps, and relaxed on r²SCAN+rVV10's forces at the k-point (¼, ¼, ¼). Values in r²SCAN, PBEsol and LDA are each relaxed again in that functional, on its own lattice, and HSE06's are single points on the r²SCAN+rVV10 structures. Energies, gaps and charges are taken on four k-points that include Γ, after a search for lower electronic states, which also tries spin in the main method, and in the others if the gap is narrow. A gap is between the last filled and the first empty level there, a defect's included. The smooth cutoff is centred at 570 eV, or 510 eV in HSE06. The cell's size and c/a are free, and it keeps its hexagonal shape. The cations are in one fixed quasi-random arrangement. Coordinations are Hoppe's effective ones, with their weighted bond lengths. The dopants' and vacancies' sites aren't searched again in the reversed state, so it can differ in energy. Uniform reversal is a climbing elastic band on which the columns of atoms along c are held in step. The atoms are otherwise free. A barrier is its top over the starting state. That top wasn't tested for a second unstable direction, so a lower way may lie beside it. The polarisation is half the charge that a reversal moves along c, by Berry phases. Those phases, and the images' and the reversed state's energies, are at (¼, ¼, ¼). The steepest slope is the field along c at which the band's own path would run downhill throughout. Nothing is relaxed in a field, so it only estimates the intrinsic coercive field. Real films switch by nuclei and moving walls, at lower fields. The free path holds no atoms, and its barrier depends on the cell's size. It was searched with PET-MAD, on which its way between the saddles rests. The other methods have only the saddle that is highest in the main one.", "known_errors": ["The checks against measurements give mean differences, for r²SCAN+rVV10 unless another method is named. Our marks were set beforehand. A value's is in brackets, and changes between compositions or stresses have to be within 50% of their size, with 80% going the right way.", "The polarisation, against the remanent one of AlScN, AlBN, AlYN, AlGdN, GaScN and ZnMgO films: 7% off on 15 values (mark 10%); the changes are 37% off; 6 of 6 go the right way. This met our marks.", "The steepest slope of a uniform reversal's energy against its polarisation, in stress-free cells, against alloy films' coercive fields: 4.0 times as large on 9 values (mark 50%). This missed our marks. In clamped AlScN it's 6 times. Films switch by nuclei and moving walls.", "That slope's relative changes, against those of coercive fields: the changes are 39% off; 12 of 14 go the right way. This met our marks.", "Barriers have no measured values. Other dopants weren't checked, nor the effects of vacancies.", "VASP's r²SCAN+rVV10 differs by 1% on 6 barriers (of 228 meV per formula unit on average).", "In undoped crystals, on 24 barriers (of 409 meV per formula unit on average), the differences from the RPA are 3% for r²SCAN+rVV10, 4% for r²SCAN, 8% for PBEsol, 4% for LDA and 2% for HSE06.", "The free path is searched twice, the second time harder, and the lower sound one is kept. ", "Our DFT code warns that the Berry phases' mesh is coarse, but 2×2×4 k-points changed 7 polarisations by 0.2% at most.", "Another quasi-random arrangement of the dopants changed 12 uniform barriers by 4% on average, and 19 meV per formula unit at most."], "starting_state": {"r²SCAN+rVV10": {"a_A": 3.128, "c_A": 5.022, "c_over_a": 1.605, "mean_u": 0.3809, "least_and_most_buckling_of_a_column_A": [0.43, 0.72], "volume_per_cation_site_A3": 21.28, "by_element": {"Al": {"coordination": 4.0, "bond_A": 1.892, "bader_charge_e": 2.5}, "Be": {"coordination": 3.9, "bond_A": 1.822, "bader_charge_e": 1.73}, "Sn": {"coordination": 4.0, "bond_A": 2.038, "bader_charge_e": 2.04}, "N": {"coordination": 3.9, "bond_A": 1.899, "bader_charge_e": -2.29}}}, "gap_eV": {"r²SCAN+rVV10": 2.38, "HSE06": 3.2}}, "uniform_reversal": {"by the layered hexagonal structure": {"motion": "Each buckled layer flattens, and buckles the other way.", "barrier_meV_per_formula_unit": {"r²SCAN+rVV10": 291.4, "r²SCAN": 297.4, "PBEsol": 265.3, "LDA": 270.5, "HSE06": 290.6}, "polarisation_uC_per_cm2": {"r²SCAN+rVV10": 133.6, "r²SCAN": 133.3, "PBEsol": 133.2, "LDA": 135.4}, "steepest_slope_as_a_field_there_and_back_MV_per_cm": {"r²SCAN+rVV10": [28.6, 27.8], "r²SCAN": [29.1, 28.4], "PBEsol": [26.2, 25.2], "LDA": [27.0, 25.9]}, "reversed_state's_energy_meV_per_formula_unit": {"r²SCAN+rVV10": -3.0, "r²SCAN": -2.9, "PBEsol": -2.7, "LDA": -2.8}, "r²SCAN+rVV10": {"anions'_mean_travel_against_the_cations_A": 1.198, "effective_charge_of_an_anion_over_that_travel_e": -2.96, "images": {"charge_switched_uC_per_cm2": [0.0, 8.5, 21.0, 39.1, 64.8, 96.4, 130.6, 168.9, 202.7, 228.7, 246.4, 258.7, 267.3], "energy_meV_per_formula_unit": [0.0, 17.6, 63.4, 129.3, 204.8, 267.4, 291.7, 262.6, 194.5, 120.3, 57.7, 14.0, -3.0], "largest_force_left_eV_per_A": 0.08}}, "top": {"r²SCAN+rVV10": {"a_A": 3.272, "c_A": 4.435, "c_over_a": 1.355, "mean_u": 0.4978, "least_and_most_buckling_of_a_column_A": [0.0, 0.02], "volume_per_cation_site_A3": 20.55, "by_element": {"Al": {"coordination": 4.0, "bond_A": 1.919, "bader_charge_e": 2.52}, "Be": {"coordination": 3.1, "bond_A": 1.786, "bader_charge_e": 1.74}, "Sn": {"coordination": 4.5, "bond_A": 2.065, "bader_charge_e": 2.15}, "N": {"coordination": 3.8, "bond_A": 1.916, "bader_charge_e": -2.33}}}, "gap_eV": {"r²SCAN+rVV10": 1.39, "HSE06": 2.19}}}}, "lowest_free_path_found": {"search": "PET-MAD relaxed 10 paths, towards 1 reversed state. The one that was kept, by its r²SCAN+rVV10 top, began as the route by the layered hexagonal structure, taken by single columns. It has 16 high summits in PET-MAD, of which r²SCAN+rVV10 refined 2.", "barrier_meV_per_formula_unit": {"r²SCAN+rVV10": 75.1, "r²SCAN": 71.7, "PBEsol": 73.0, "LDA": 75.9, "HSE06": 71.6}, "r²SCAN+rVV10": {"barrier_eV_per_cell": 3.6, "barrier_over_the_lowest_uniform_one": 0.26, "columns_at_the_top": {"under a fifth of the way": 13, "on their way": 2, "over four fifths of the way": 9}}, "top": {"r²SCAN+rVV10": {"a_A": 3.141, "c_A": 5.058, "c_over_a": 1.61, "mean_u": 0.4807, "least_and_most_buckling_of_a_column_A": [-0.75, 0.7], "volume_per_cation_site_A3": 21.61, "by_element": {"Al": {"coordination": 3.9, "bond_A": 1.888, "bader_charge_e": 2.5}, "Be": {"coordination": 3.8, "bond_A": 1.809, "bader_charge_e": 1.73}, "Sn": {"coordination": 3.9, "bond_A": 2.038, "bader_charge_e": 2.05}, "N": {"coordination": 3.8, "bond_A": 1.895, "bader_charge_e": -2.29}}}, "gap_eV": {"r²SCAN+rVV10": 2.11, "HSE06": 2.93}}}, "changes": {"from": "AlN, stress-free", "the barrier to uniform reversal by the layered hexagonal structure, in meV per formula unit": {"r²SCAN+rVV10": 65.2, "r²SCAN": 62.6, "PBEsol": 70.8, "LDA": 76.4, "HSE06": 67.0, "methods_agree_on_the_sign": "yes"}, "the barrier on the lowest free path found, in meV per formula unit": {"r²SCAN+rVV10": -19.9, "r²SCAN": -19.7, "PBEsol": -19.5, "LDA": -20.1, "HSE06": -20.4, "methods_agree_on_the_sign": "yes"}, "the polarisation that reverses by the layered hexagonal structure, in μC/cm²": {"r²SCAN+rVV10": -1.4, "r²SCAN": -1.4, "PBEsol": -0.6, "LDA": -0.6, "methods_agree_on_the_sign": "yes"}}, "r²SCAN+rVV10_structure_at_the_top_by_the_layered_hexagonal_structure": {"cell_A": [[9.815, 0.0, 0.0], [0.0, 11.333, 0.0], [0.0, 0.0, 8.869]], "fractional_positions": {"Al": "0.9928 0.0017 0.9652; 0.1698 0.2417 0.9674; 0.0050 0.1672 0.2196; 0.9940 0.0035 0.4770; 0.1700 0.2409 0.4765; 0.0046 0.1662 0.7227; 0.1729 0.4054 0.7217; 0.9986 0.6691 0.2311; 0.1708 0.9336 0.2186; 0.0019 0.4958 0.4817; 0.9924 0.6674 0.7143; 0.1731 0.9419 0.7236; 0.3299 0.1612 0.2307; 0.4972 0.4064 0.2153; 0.4977 0.2428 0.4772; 0.3388 0.4948 0.9550; 0.5042 0.7632 0.9433; 0.4942 0.9300 0.2143; 0.5024 0.7619 0.4968; 0.4958 0.9299 0.7250; 0.8299 0.2376 0.9560; 0.6648 0.1563 0.2290; 0.6635 0.9949 0.4750; 0.8324 0.2427 0.4859; 0.6633 0.1606 0.7099; 0.8275 0.4122 0.7173; 0.6605 0.5023 0.9470; 0.8320 0.9218 0.2091; 0.6624 0.5007 0.4931; 0.8305 0.7570 0.4815; 0.6661 0.6689 0.7240; 0.8281 0.9179 0.7328", "Be": "0.1707 0.4043 0.2234; 0.3405 0.0086 0.9453; 0.3419 0.0119 0.4979; 0.3289 0.1654 0.7132; 0.5013 0.4105 0.7237; 0.3466 0.6597 0.7242; 0.6625 0.9928 0.9633; 0.8271 0.7602 0.9604", "Sn": "0.0033 0.4983 0.9665; 0.1662 0.7610 0.9577; 0.1700 0.7641 0.4836; 0.4973 0.2378 0.9592; 0.3358 0.6619 0.2144; 0.3376 0.4904 0.4857; 0.8331 0.4096 0.2278; 0.6711 0.6748 0.2125", "N": "0.0000 0.0029 0.2127; 0.1624 0.2582 0.2214; 0.9989 0.1671 0.4739; 0.1571 0.4077 0.4976; 0.9943 0.0018 0.7271; 0.1745 0.2398 0.7198; 0.9989 0.1689 0.9660; 0.1783 0.4088 0.9438; 0.0172 0.5003 0.2247; 0.1576 0.7609 0.2203; 0.9965 0.6606 0.4729; 0.1692 0.9392 0.4831; 0.9942 0.4992 0.7211; 0.1723 0.7430 0.7199; 0.9806 0.6772 0.9696; 0.1717 0.9360 0.9565; 0.3324 0.9996 0.2220; 0.5048 0.2429 0.2188; 0.3345 0.1650 0.4544; 0.5136 0.4073 0.4511; 0.3369 0.0180 0.7183; 0.4967 0.2555 0.7158; 0.3225 0.1540 0.9873; 0.5022 0.4206 0.9851; 0.3216 0.4815 0.2162; 0.5002 0.7661 0.2142; 0.3452 0.6699 0.4617; 0.4902 0.9211 0.4814; 0.3469 0.5011 0.7221; 0.4927 0.7472 0.7236; 0.3427 0.6619 0.9758; 0.5014 0.9265 0.9556; 0.6653 0.9955 0.2370; 0.8320 0.2349 0.2211; 0.6665 0.1661 0.4750; 0.8321 0.4157 0.4771; 0.6677 0.9982 0.7015; 0.8331 0.2481 0.7180; 0.6760 0.1466 0.9623; 0.8212 0.4077 0.9649; 0.6580 0.4990 0.2174; 0.8456 0.7578 0.2395; 0.6621 0.6669 0.4764; 0.8364 0.9191 0.4699; 0.6597 0.4964 0.7205; 0.8314 0.7511 0.7022; 0.6733 0.6715 0.9585; 0.8255 0.9112 0.9692"}}, "run_times": ["one route's r²SCAN+rVV10 relaxations and elastic bands in our DFT code, with starts and steps from PET-MAD (96 atoms): 625 s on 8 vCPUs (AMD EPYC 9755).", "a search for paths with PET-MAD, and its r²SCAN+rVV10 saddles in our DFT code, 2 runs (96 atoms): 2,400 to 5,367 s each on 16 vCPUs (Intel Xeon 6975P-C).", "r²SCAN+rVV10 single points in our DFT code, with a search for lower electronic states and Bader charges (96 atoms): 373 s on 8 vCPUs (AMD EPYC 9755).", "the phases, bands and saddle relaxed again in r²SCAN, in our DFT code, with steps from PET-MAD (96 atoms): 402 s on 8 vCPUs (AMD EPYC 9755).", "r²SCAN single points in our DFT code, with a search for lower electronic states (96 atoms): 118 s on 8 vCPUs (AMD EPYC 9755).", "the phases, bands and saddle relaxed again in PBEsol, in our DFT code, with steps from PET-MAD (96 atoms): 465 s on 8 vCPUs (AMD EPYC 9755).", "PBEsol single points in our DFT code, with a search for lower electronic states (96 atoms): 69 s on 8 vCPUs (AMD EPYC 9755).", "the phases, bands and saddle relaxed again in LDA, in our DFT code, with steps from PET-MAD (96 atoms): 322 s on 8 vCPUs (AMD EPYC 9755).", "LDA single points in our DFT code, with a search for lower electronic states (96 atoms): 50 s on 8 vCPUs (AMD EPYC 9755).", "HSE06 single points in our DFT code, with a search for lower electronic states (96 atoms): 55 s on one H100.", "r²SCAN+rVV10 single points in our DFT code, with a search for lower electronic states and Berry phases (96 atoms): 151 s on 8 vCPUs (AMD EPYC 9755).", "r²SCAN single points in our DFT code, with a search for lower electronic states and Berry phases (96 atoms): 137 s on 8 vCPUs (AMD EPYC 9755).", "PBEsol single points in our DFT code, with a search for lower electronic states and Berry phases (96 atoms): 94 s on 8 vCPUs (AMD EPYC 9755).", "LDA single points in our DFT code, with a search for lower electronic states and Berry phases (96 atoms): 90 s on 8 vCPUs (AMD EPYC 9755)."]}